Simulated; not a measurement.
{"formula": "PtNb8Se20", "space_group": "C2/m", "property": "magnetic ground state among collinear orders", "method": {"name": "r²SCAN+rVV10", "program": "dft", "known_error": "On metals with no moment on V to Ni or in an f shell in our tests, it told rightly whether a magnet has a net moment or is an antiferromagnet in 4 of 7, gave moments to 7 of 18 that have no magnetic order, and made weak magnets' moments several times too large. Its competing phases and elements may have used one too. Put on one zero, their energies agreed within 0.13 meV per atom in nine of ten, but about one magnetic run in fifty ended in another state."}, "notes": ["The moments are spins alone, and a site's is that within a sphere whose radius is about 0.4 of its atom's shortest bond.", "A label such as Nb1 counts that element's sites, in the structure's order.", "The values with spin–orbit coupling rest on a further run, with no atom moved and the spins started along c. All the others leave it out.", "r²SCAN+rVV10 can give a metal moments that are too large, or that the real one lacks, and can choose the wrong order."], "caution": "Some of these results are doubtful; see the notes after them.", "structure": {"cell": {"a": 20.345, "b": 3.461, "c": 19.449, "beta": 106.71}, "sites": [["Pt", "2a", 0, 0, 0], ["Nb", "4i", 0.1709, 0, 0.8106], ["Nb", "4i", 0.2299, 0, 0.2792], ["Nb", "4i", 0.3485, 0, 0.5568], ["Nb", "4i", 0.4218, 0, 0.0928], ["Se", "4i", 0.0212, 0, 0.1311], ["Se", "4i", 0.0512, 0, 0.3893], ["Se", "4i", 0.0968, 0, 0.5154], ["Se", "4i", 0.1218, 0, 0.0101], ["Se", "4i", 0.1699, 0, 0.6763], ["Se", "4i", 0.2447, 0, 0.4277], ["Se", "4i", 0.2931, 0, 0.0861], ["Se", "4i", 0.3018, 0, 0.8257], ["Se", "4i", 0.3605, 0, 0.699], ["Se", "4i", 0.4294, 0, 0.2295]], "relaxed_in": "r²SCAN+rVV10", "starting_structure": "a calculated one from the Materials Project"}, "values": {"magnetic_order": "antiferromagnetic", "kind_of_order_is_decided_in_this_method": true, "net_moment_μB_per_formula_unit": 0.0, "site_moments_μB": {"Nb1": [0.31, -0.31], "Nb2": [0.04, -0.04], "Nb4": [0.34, -0.34]}, "with_spin_orbit": {"sizes_of_spin_moments_μB": {"Nb": {"from": 0.01, "to": 0.33}}}, "without_it_on_the_same_k_points": {"sizes_of_spin_moments_μB": {"Nb": {"from": 0.01, "to": 0.34}}}, "list_of_orders": [{"order": "the ground state's order (spins opposed in none of the Nb1–Nb1 pairs at 3.46 Å, all of the Nb4–Nb4 pairs at 5.46 Å, none of the Nb1–Nb4 pairs at 6.33 Å and none of the Nb1–Nb1 pairs at 12.07 Å)", "energy_meV_per_magnetic_atom": -4.9}, {"order": "spins opposed in none of the Nb1–Nb1 pairs at 3.46 Å, all of the Nb4–Nb4 pairs at 5.46 Å, none of the Nb1–Nb4 pairs at 6.33 Å and all of the Nb1–Nb1 pairs at 12.07 Å", "energy_meV_per_magnetic_atom": -4.6}, {"order": "spins opposed in none of the Nb1–Nb1 pairs at 3.46 Å, all of the Nb4–Nb4 pairs at 5.46 Å, all of the Nb1–Nb4 pairs at 6.33 Å and none of the Nb1–Nb1 pairs at 12.07 Å", "energy_meV_per_magnetic_atom": -3.8}, {"order": "parallel spins", "energy_meV_per_magnetic_atom": 0}, {"order": "spins opposed in all of the Nb1–Nb1 pairs at 3.46 Å and none at 12.07 Å (0.2 μB on only half of the Nb)", "energy_meV_per_magnetic_atom": 23}]}, "ground_state": {"method": "r²SCAN+rVV10", "program": "dft", "energy_above_hull_meV_per_atom": 0}, "notes_on_the_results": {"notes": ["By their coarse meshes of k-points, the list's energies can be several meV off.", "Spins are parallel out to 3.48 Å, and opposed in all of the Nb4–Nb4 pairs at 5.46 Å and in none of the Nb1–Nb4 pairs at 6.01 Å.", "This is the lowest state found from 27 collinear starts. The list's distances and energies, per magnetic atom, are from rougher runs with fewer k-points, on the structure relaxed from parallel spins. With the two compared states relaxed and with the full k-points, this state lies 4.1 meV per magnetic atom below parallel spins. The list leaves out further states, from −3.6 up. The atoms that count as magnetic here are half of the Nb."]}}